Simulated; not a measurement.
{"formula": "SnS2O6F2", "space_group": "P2_1/c", "property": "surface energy and band edges", "of": {"face": "(0 0 1)", "termination": "O, with F at 1.16 Å beneath it as cut"}, "method": {"name": "r²SCAN+rVV10 on a slab, with HSE06 for the band edges that are marked so", "program": "dft", "known_error": "In our tests on ten faces, ionisation energies were on average 0.4 eV off in HSE06 and 0.8 in r²SCAN, and up to 1.1 and 1.7 too low (MgO), and seven faces' affinities 0.3 and 0.4 eV off on average, and up to 0.9 and 1.2; the surface energy is untested."}, "notes": ["The band edges are the crystal's own, and leave out the face's states in the gap.", "Layers, chains or molecules can stay where the learned potential left them, with forces under the limit, so the outer atoms' moves are unsure.", "The cut isn't flat, but goes round some atoms.", "The cut breaks 4.1 Sn–O (2.42 Å) bonds per nm², for the two new faces together.", "The slab is bare and stoichiometric. A learned potential (PET-OMat) chose its cut and starting positions, from which r²SCAN+rVV10 relaxed it, with its middle held. A reconstruction may have been missed.", "The values leave out spin–orbit coupling.", "The remaining notes are on the crystal's structure and ground state.", "The gap in r²SCAN+rVV10 is typically 20 to 30% too narrow, by our tests."], "structure": {"cell": {"a": 5.161, "b": 9.409, "c": 13.729, "beta": 111.14}, "sites": [["Sn", "4e", 0.011, 0.1982, 0.1669], ["S", "4e", 0.1571, 0.1855, 0.9302], ["S", "4e", 0.4556, 0.0066, 0.6885], ["O", "4e", -0.026, 0.0654, 0.9005], ["O", "4e", 0.1113, 0.2052, 0.3512], ["O", "4e", 0.2022, 0.2435, 0.033], ["O", "4e", 0.2454, 0.0886, 0.7116], ["O", "4e", 0.3236, 0.584, 0.8259], ["O", "4e", 0.461, 0.1168, 0.2421], ["F", "4e", 0.2925, 0.5617, 0.0795], ["F", "4e", 0.4531, 0.1251, 0.9425]], "relaxed_in": "r²SCAN+rVV10", "starting_structure": "a measured one from the Crystallography Open Database", "slab": {"atoms": 88, "thickness_A": 25.6, "surface_cell": {"a": 5.16, "b": 9.41, "gamma": 90.0}}}, "values": {"surface_energy_J_per_m2": 0.29, "ionisation_energy_eV": 8.05, "electron_affinity_eV": 3.29, "ionisation_energy_hse06_eV": 8.56, "electron_affinity_hse06_eV": 2.94, "gap_at_face_eV": 4.28, "empty_surface_states_below_conduction_bottom_eV": 0.49, "tensile_surface_stress_averaged_over_directions_N_per_m": 0.0, "outer_atoms_move_out_from_slab_middle_A": {"O": -0.1}}, "ground_state": {"method": "r²SCAN+rVV10", "program": "dft", "energy_above_hull_meV_per_atom": 47, "magnetic_order": "none"}, "notes_on_the_results": {"notes": ["Another cut of this face gives 0.39 J/m².", "The remaining notes are on the crystal's structure and ground state.", "Its volume ends 5% smaller than in the measured structure from which it began. The calculation leaves out thermal and zero-point expansion."]}, "run_times": {"this_property": ["The learned potential PET-OMat, first guess at the structure, which DFT may not use (44 atoms): 20 s on 4 vCPUs (AMD EPYC).", "The learned potential PET-OMat, screening and relaxations of candidate slabs, 4 runs: from 4.8 min (at most 128 atoms, 1 face) to 26 min (at most 200 atoms, 10 faces) on 16 vCPUs (AMD EPYC), summing to 47 min.", "r²SCAN+rVV10 relaxation in a fixed cell, 9 runs (cell with vacuum): from 33 s (44 atoms, 8 k-points, 9 steps) to 3.2 min (88 atoms, 8 k-points, 18 steps) on 16 vCPUs, summing to 15 min.", "r²SCAN+rVV10 single point, 13 runs: from 9 s (44 atoms, 6 k-points, cell with vacuum) to 3.7 min (220 atoms, 6 k-points, cell with vacuum) on 16 vCPUs, summing to 10 min.", "r²SCAN+rVV10 single point, 3 runs (44 atoms): from 26 s (24 k-points) to 74 s (12 k-points, cell with vacuum) on 4 vCPUs (Intel Xeon), summing to 2.8 min.", "r²SCAN+rVV10 single point with band energies, 5 runs: from 10 s (44 atoms, 16 k-points, bands at 1 k-point) to 3.5 min (220 atoms, 6 k-points, bands at 12 k-points, cell with vacuum) on 16 vCPUs, summing to 8.4 min.", "r²SCAN+rVV10 single point with band energies (44 atoms, 8 k-points, bands at 1 k-point): 13 s on 4 vCPUs (AMD EPYC).", "HSE06 single point with band energies (44 atoms, 8 k-points, bands at 3 k-points): 52 s on 16 vCPUs (AMD EPYC).", "HSE06 single point, 4 runs (cell with vacuum): from 48 s (44 atoms, 6 k-points) to 4.4 min (132 atoms, 2 k-points) on 16 vCPUs, summing to 7.0 min.", "Together these used 24 vCPU-hours.", "These runs were for 5 cuts of its faces together."]}}